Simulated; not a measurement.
{"reaction": "[Hg(NH₂OH)(H₂O)₅]²⁺ ⇌ [Hg(NH₂OH)(OH)(H₂O)]⁺ + 3 H₂O + H⁺", "what": "Loss of a proton from Hg(II) with 1 × hydroxylamine, at a net charge of +2", "ligand": {"name": "hydroxylamine", "as_a_neutral_molecule": "NH₂OH", "SMILES_without_its_movable_protons,_and_with_its_donors_numbered": "[NH2:1][O-:2]"}, "about": "An equilibrium in water at 25 °C and infinite dilution, of the sort that decides what wet etches, cleans and polishes dissolve and keep in solution. A complex here has one central atom, and is given in its lowest form found, with whatever number of bound waters that has. Ions and ligands are crossed to fill series, so many of these species would really precipitate, polymerise or react further, or form too slowly to be seen, and none of that is considered.", "series": ["Loss of a proton from M(II) with 1 × hydroxylamine, at a net charge of +2", "Loss of a proton from Hg(II) with 1 × L, at a net charge of +2", "Loss of a proton from Hg(II) with n × hydroxylamine, at a net charge of +2", "Loss of a proton from Hg(II) with 1 × hydroxylamine, at a net charge of q"], "method": {"solvent": "There are two models of the water, both inside a continuum. The fuller one gives each solute 12 explicit outer waters, beyond any that are bound to its centre. The other has no outer waters. The continuum has no hydrogen bonds, and hydrates small or highly charged ions too weakly, so without outer waters a reaction that neutralises charge is often too favourable by many powers of ten.", "structures": "The learned potential OrbMol-v2, with a cheap continuum and corrections from DFT, searched the number of bound waters, the donors, the protons' places, the shape and the conformation. The lowest forms were then relaxed in B3LYP-D4 by PySCF, in C-PCM water with SMD's radii, with def2-SVP on H to F, def2-TZVP on heavier atoms (less the main groups' f functions), and diffuse functions on N, chalcogens and halogens. They were ranked by their free energy in ωB97M-V, the main method, less 8 kJ/mol for each bound water, which is our estimate of its gain from outer waters. The lowest was given outer waters, as were any close second and any likely form with one or two more bound waters, which may last only among outer ones. The lowest of those was then taken, by that method and the potential's vibrations, or by DFT's own where those were in doubt. It's used in every method. The model with no outer waters uses the form from which that cluster was begun, which needn't be its own lowest. Except under its clusters, a species is described below as it is with no outer waters.", "outer_waters": "The learned potential searched about 250 arrangements of the outer waters on that form, and B3LYP-D4 relaxed the whole of the likeliest cluster in which the solute keeps its protons and ligands. Its vibrations are from one-sided differences of DFT's forces, less the potential's estimate of their anharmonic error. A solute X has the chemical potential of X(H₂O)₁₂, less that of (H₂O)₁₂ at a twelfth of the liquid's concentration. One minimum so stands for the liquid's many arrangements. Bound waters may come off as it relaxes, which leaves more than 12 outer ones, and those further ones are subtracted at water's own chemical potential. The solute's conformation isn't searched again among the waters, so it may keep an inner hydrogen bond that they would really open. A free ligand, or an ion with only water's ligands, usually has the mean of two or three independent searches. Any CCSD(T) value with outer waters is ωB97M-V's, plus what CCSD(T) changes in the reaction without them, in which each proton is for this counted as H₃O⁺ less H₂O. There is none if a species has another form among the waters.", "free_energies": "All methods share the terms for nuclear motion: a rigid rotor with B3LYP-D4's unscaled harmonic vibrations, from differences of its forces, with Grimme's free-rotor entropy for modes under about 100 cm⁻¹. Small imaginary wavenumbers, which waters' nearly free turns often give, count as real. The terms include the spin's multiplicity and the symmetry number, which for a complex and its clusters is that of its donors on the nearest ideal polyhedron, halved if it's chiral and its ligand isn't. A linear complex has the whole molecule's, if that is larger. Other forms, conformers and orbital degeneracy aren't counted. Solutes are at 1 mol/L, and water is the pure liquid.", "energies": "Final energies are single points by PySCF, in the def2-TZVPD basis with density fitting, in SMD's continuum of water at 25 °C, with SMD18's radii for Br and I and at least 2 Å for each metal. Elements past Kr have def2's scalar-relativistic core potentials, and there is no other relativity, no spin–orbit coupling and no counterpoise correction. The second continuum is C-PCM, with 1.2 times the van der Waals radii (1.32 Å for H, and at least 2.4 Å for metals) and no surface tensions. The values in a vacuum are on the same structures. There most ions with two or more negative charges don't bind their last electrons, which only the basis holds in. CCSD(T) is a composite estimate of its basis limit in a vacuum, with ωB97M-V's solvation energy added: Hartree–Fock in quadruple zeta, MP2's correlation extrapolated from triple and quadruple zeta (both by PySCF), and Psi4's DLPNO-CCSD(T) less its local MP2 in triple zeta, with its normal cut-offs, but for a tight one on pairs and looser ones on triples. The bases are jun-cc-pV(n+d)Z for H, B to F and Al to Cl, cc-pwCVnZ for the d block, and aug-cc-pwCVnZ less its highest diffuse shell for the heavier p block, with core potentials from Cu on. The d block's outer cores and the heavier p block's d shells are correlated, and other cores are frozen. On 14 small reactions of ours, the local approximation was 0.014 eV (0.6% of their mean size) from canonical CCSD(T) on average, and at most 0.04 eV (3%), and bound every complex a little too weakly.", "water": "With outer waters, a water molecule's chemical potential is the step from (H₂O)₁₂ to (H₂O)₁₃, by the means of about 16 searches of each. Without them, it's that of one molecule in the continuum, at 55.34 mol/L.", "protons": "With outer waters, the proton's chemical potential is calculated, as the step from (H₂O)₁₂ to H⁺(H₂O)₁₂. Without them it isn't calculated: its hydration free energy is −1112.5 kJ/mol, which Tissandier and colleagues derived from measurements (as given by Kelly, Cramer and Truhlar, J. Phys. Chem. B 111, 408).", "properties": "Charges, spins and Wiberg's bond orders are of ωB97M-V's orbitals in SMD, in intrinsic atomic orbitals that are built on the free atoms' Hartree–Fock orbitals. The frontier levels are that calculation's too, where the lowest empty one is often a diffuse state, and the dipole is about the centre of mass.", "tests": "Of 464 species that were searched again with twice the starts, 13 came out over 14 kJ/mol lower with outer waters, which is 2.5 powers of ten in a constant, and 13 as much higher. The largest fall was 25 kJ/mol. Of 925 searches of outer waters on ions that had several, 1 ended over 25 kJ/mol above their middle one, or the lower of two. Such a stray is left out, but wouldn't be noticed in a complex with a ligand, which nearly always has only one. In 189 reactions with no outer waters, ωB97M-V/def2-QZVPPD was 2.9 kJ/mol from the main method on average (4.2% of their free energies' mean size). In 189 reactions with no outer waters, ωB97M-V by Psi4 was 0.9 kJ/mol from the main method on average (1.3% of their free energies' mean size).", "runs": "The runs below include those on rival forms, whose warnings needn't apply to the forms that are used."}, "results": [{"model": "with 12 outer waters", "equation": "[Hg(NH₂OH)(H₂O)₅]²⁺ ⇌ [Hg(NH₂OH)(OH)(H₂O)]⁺ + 3 H₂O + H⁺", "known_error": "Against 183 pKa values of complexes and oxoacids that were measured, or follow from measured constants, ωB97M-V's values with 12 outer waters were 1.6 powers of ten off on average (26% of their mean size), with a mean error of −0.3. The other methods' average misses were: PBE0-D3(BJ) 2.2, r²SCAN-D4 2.6, CCSD(T) 2.1 (on 81). Between like-charged cases that differ only in the ion or the ligand, the 1548 changes were off by 55% of their measured mean size, and 90% of the 1221 of a power of ten or more had the right sign. Within one oxidation state, the 563 changes were off by 80% of their measured mean size, and 85% of the 362 of a power of ten or more had the right sign. The check of ωB97M-V, whose marks were 2 powers of ten, 50% and 85%, was missed. For the 27 with this case's charges, the mean error was −0.4, with a standard deviation of 1.6. For the 3 with this ion, the mean error was +0.3. Too few have this ligand to give an error for those.", "scatter": "Independent searches of one solute's outer waters scatter by about 6 kJ/mol, which here is a standard deviation of about 1.4 in the value.", "pKa": {"ωB97M-V": 6.1, "PBE0-D3(BJ)": 2.4, "r²SCAN-D4": 3.1}, "agreement": "The 3 methods agree in sign, and span 3.7, or 61% of ωB97M-V's value. They share the structures and the model of the water, whose errors aren't in that spread."}, {"model": "with no outer waters", "equation": "[Hg(NH₂OH)(H₂O)₅]²⁺ ⇌ [Hg(NH₂OH)(OH)(H₂O)₂]⁺ + 2 H₂O + H⁺", "known_error": "Against 184 pKa values of complexes and oxoacids that were measured, or follow from measured constants, ωB97M-V's values with no outer waters were 3.7 powers of ten off on average (61% of their mean size), with a mean error of −1.6. The other methods' average misses were: PBE0-D3(BJ) 3.7, r²SCAN-D4 3.6, LC-ωPBE-D3(BJ) 3.8, CCSD(T) 4.3 (on 98). Between like-charged cases that differ only in the ion or the ligand, the 1583 changes were off by 91% of their measured mean size, and 87% of the 1256 of a power of ten or more had the right sign. Within one oxidation state, the 564 changes were off by 118% of their measured mean size, and 85% of the 363 of a power of ten or more had the right sign. The check of ωB97M-V, whose marks were 2 powers of ten, 50% and 85%, was missed. For the 27 with this case's charges, the mean error was −3.1, with a standard deviation of 2.6. For the 3 with this ion, the mean error was −1.8. Too few have this ligand to give an error for those.", "pKa": {"ωB97M-V": -2.7, "PBE0-D3(BJ)": -2.1, "r²SCAN-D4": -2.2, "LC-ωPBE-D3(BJ)": -2.0, "CCSD(T)": -5.6}, "agreement": "The 5 methods agree in sign, and span 3.6, or 133% of ωB97M-V's value. They share the structures and the model of the water, whose errors aren't in that spread.", "in_another_continuum": {"ωB97M-V in C-PCM": -3.1}}], "free_energy's_parts_kJ_per_mol": {"ωB97M-V energy in a vacuum": 743.0, "ωB97M-V SMD solvation": 463.4, "the protons' cited hydration": -1112.5, "B3LYP-D4 nuclear motion, with spin and symmetry": -109.2, "total with no outer waters": -15.3, "ωB97M-V change to the model with outer waters": 50.3, "total with 12 outer waters": 35.0}, "species": [{"species": "[Hg(NH₂OH)(H₂O)₅]²⁺", "spin": "singlet", "coordination_number": 6, "shape": "distorted octahedral", "opposite_each_other": ["H₂O and H₂O", "H₂O and H₂O", "H₂O and amine N of NH₂OH"], "bonds_to_the_centre": [{"donor": "amine N of NH₂OH", "B3LYP-D4_lengths_Å": [2.235], "ωB97M-V_bond_orders": [0.32]}, {"donor": "H₂O", "B3LYP-D4_lengths_Å": [2.299, 2.456, 2.516, 2.535, 2.68], "ωB97M-V_bond_orders": [0.17, 0.1, 0.08, 0.07, 0.04]}], "ωB97M-V_charges_e": {"Hg": 1.47, "NH₂OH": 0.15, "H₂O, on average": 0.08}, "the_ligands'_movable_protons_are_on": {"O on N": 1}, "most_positive_proton": {"on": "O", "ωB97M-V_charge_e": 0.44, "B3LYP-D4_bond_length_Å": 0.973}, "ωB97M-V_levels_eV": {"highest filled": -10.716, "lowest empty": -0.246}, "ωB97M-V_dipole_D": 5.51, "ωB97M-V_SMD_solvation_energy_kJ_per_mol": -893.9, "CCSD_T1_diagnostic": 0.0124, "B3LYP-D4_zero_point_energy_kJ_per_mol": 425.2, "symmetry_number": 4, "searched": {"relaxations by the learned potential": 176, "constitutions ranked by DFT": 20, "forms that DFT began to relax": 9}, "other_forms": [{"form": "[Hg(NH₂OH)(H₂O)₄]²⁺", "spin": "singlet", "shape": "trigonal bipyramidal", "donors": {"amine N of NH₂OH": 1, "H₂O": 4}, "the_ligands'_movable_protons_are_on": {"O on N": 1}, "free_energy_above_it_with_no_outer_waters_kJ_per_mol": {"ωB97M-V": 4.3, "PBE0-D3(BJ)": 6.4, "r²SCAN-D4": 10.5, "LC-ωPBE-D3(BJ)": 2.1}}, {"form": "[Hg(NH₂OH)(H₂O)₃]²⁺", "spin": "singlet", "shape": "tetrahedral", "donors": {"amine N of NH₂OH": 1, "H₂O": 3}, "the_ligands'_movable_protons_are_on": {"O on N": 1}, "free_energy_above_it_with_no_outer_waters_kJ_per_mol": {"ωB97M-V": 5.2, "PBE0-D3(BJ)": 5.2, "r²SCAN-D4": 14.2, "LC-ωPBE-D3(BJ)": -2.1}}], "B3LYP-D4_harmonic_wavenumbers_cm⁻¹": "67i 8i 19 27 37 42 44 53 60 68 75 77 83 110 146 187 199 214 238 255 282 288 303 392 396 422 423 439 442 494 523 618 627 715 1024 1225 1322 1520 1572 1572 1573 1575 1576 1612 3344 3440 3514 3726 3742 3748 3751 3759 3802 3821 3826 3829 3842", "B3LYP-D4_atoms_Å": "Hg 0.000 0.000 0.000; N -0.336 2.093 0.709; O 0.374 3.097 0.023; H -0.068 2.156 1.698; H -1.337 2.313 0.647; O -0.965 -1.623 1.570; O 0.617 -1.865 -1.193; O 2.367 -0.210 0.885; O 1.231 1.440 -1.896; O -2.038 -0.063 -1.473; H 0.031 -2.612 -0.984; H 2.783 0.666 0.827; H -0.249 -2.125 1.994; H -2.711 -0.623 -1.051; H 2.173 1.248 -2.025; H 0.754 2.649 -0.775; H 2.333 -0.400 1.837; H 0.826 1.396 -2.777; H -1.813 -0.531 -2.294; H -1.407 -1.158 2.300; H 1.507 -2.154 -0.924", "forms_compared_with_outer_waters": {"about": "Each is from its own search, and as DFT left it. Their free energies are by ωB97M-V and the learned potential's vibrations, and are unsure by about 10 kJ/mol. ", "forms": [{"form": "[Hg(NH₂OH)(H₂O)₅]²⁺", "spin": "singlet", "shape": "octahedral", "donors": {"amine N of NH₂OH": 1, "H₂O": 5}, "the_ligands'_movable_protons_are_on": {"O on N": 1}, "free_energy_kJ_per_mol": 0}, {"form": "[Hg(NH₂OH)(H₂O)₃]²⁺", "spin": "singlet", "shape": "seesaw", "donors": {"amine N of NH₂OH": 1, "H₂O": 3}, "the_ligands'_movable_protons_are_on": {"O on N": 1}, "free_energy_kJ_per_mol": 3}]}, "its_clusters_with_outer_waters": [{"hydrogen_bonds_given_to_the_outer_waters": 11, "hydrogen_bonds_taken_from_them": 4, "ωB97M-V_charge_on_them_e": 0.53, "B3LYP-D4_bonds_to_the_centre_Å": {"amine N of NH₂OH": [2.242], "H₂O": [2.26, 2.532, 2.566, 2.571, 2.631]}, "ωB97M-V_chemical_potential_less_that_with_no_outer_waters_kJ_per_mol": -20.8}], "the_first_cluster's_B3LYP-D4_atoms_Å": "Hg 0.000 0.000 0.000; N -0.704 2.125 0.117; O 0.015 3.016 -0.711; H -0.634 2.492 1.083; H -1.689 2.161 -0.168; O -1.118 -1.064 2.049; O 0.706 -2.059 -0.606; O 1.840 0.048 1.739; O 1.258 1.143 -2.008; O -2.145 -0.383 -1.365; H 0.555 -2.644 0.187; H 2.493 0.774 1.540; H -0.603 -1.899 2.113; H -2.740 -0.753 -0.669; H 2.218 0.947 -1.872; H 0.533 2.421 -1.332; H 1.322 0.331 2.534; H 0.958 0.669 -2.827; H -1.894 -1.138 -1.939; H -0.774 -0.463 2.754; H 1.697 -2.055 -0.734; O 3.643 1.914 1.054; H 3.113 2.738 0.964; H 3.781 1.571 0.143; O 0.391 -0.209 -4.184; H -0.286 0.284 -4.671; H -0.078 -0.996 -3.814; O 1.906 4.084 1.030; H 2.188 4.997 0.868; H 1.291 3.856 0.296; O 3.020 -2.332 2.003; H 3.663 -2.384 2.725; H 2.645 -1.408 2.021; O -0.116 3.301 2.745; H -0.650 4.026 3.103; H 0.663 3.720 2.312; O -3.545 -1.323 0.810; H -4.210 -0.710 1.157; H -2.754 -1.207 1.387; O 0.485 -3.310 1.759; H 1.427 -3.144 2.008; H 0.311 -4.249 1.920; O -0.814 -2.309 -2.877; H -1.002 -3.192 -3.226; H -0.221 -2.431 -2.100; O 3.831 0.564 -1.376; H 3.786 -0.397 -1.147; H 4.547 0.654 -2.023; O 3.385 -2.042 -0.676; H 3.467 -2.240 0.290; H 3.834 -2.764 -1.142; O 0.100 0.743 3.702; H 0.313 0.681 4.662; H -0.015 1.697 3.488; O 0.718 0.447 6.374; H 1.464 0.997 6.661; H -0.011 0.701 6.963"}, {"species": "[Hg(NH₂OH)(OH)(H₂O)₂]⁺", "spin": "singlet", "coordination_number": 4, "shape": "distorted seesaw", "opposite_each_other": ["OH and amine N of NH₂OH"], "bonds_to_the_centre": [{"donor": "amine N of NH₂OH", "B3LYP-D4_lengths_Å": [2.127], "ωB97M-V_bond_orders": [0.34]}, {"donor": "OH", "B3LYP-D4_lengths_Å": [2.009], "ωB97M-V_bond_orders": [0.48]}, {"donor": "H₂O", "B3LYP-D4_lengths_Å": [2.701, 2.717], "ωB97M-V_bond_orders": ["under 0.03", "under 0.03"]}], "ωB97M-V_charges_e": {"Hg": 1.36, "NH₂OH": 0.25, "H₂O, on average": 0.02, "OH": -0.64}, "the_ligands'_movable_protons_are_on": {"O on N": 1}, "most_positive_proton": {"on": "O", "ωB97M-V_charge_e": 0.43, "B3LYP-D4_bond_length_Å": 0.976}, "ωB97M-V_levels_eV": {"highest filled": -10.91, "lowest empty": 0.222}, "ωB97M-V_dipole_D": 14.76, "ωB97M-V_SMD_solvation_energy_kJ_per_mol": -368.9, "CCSD_T1_diagnostic": 0.0142, "B3LYP-D4_zero_point_energy_kJ_per_mol": 266.5, "symmetry_number": 1, "searched": {"relaxations by the learned potential": 176, "constitutions ranked by DFT": 30, "forms that DFT began to relax": 9}, "other_forms": [{"form": "[Hg(NH₂OH)(OH)(H₂O)]⁺", "spin": "singlet", "shape": "T-shaped", "donors": {"amine N of NH₂OH": 1, "OH": 1, "H₂O": 1}, "the_ligands'_movable_protons_are_on": {"O on N": 1}, "free_energy_above_it_with_no_outer_waters_kJ_per_mol": {"ωB97M-V": -0.8, "PBE0-D3(BJ)": -4.4, "r²SCAN-D4": -2.5, "LC-ωPBE-D3(BJ)": -3.2}}, {"form": "[Hg(NH₂OH)(OH)]⁺", "spin": "singlet", "shape": "linear", "donors": {"amine N of NH₂OH": 1, "OH": 1}, "the_ligands'_movable_protons_are_on": {"O on N": 1}, "free_energy_above_it_with_no_outer_waters_kJ_per_mol": {"ωB97M-V": -6.5, "PBE0-D3(BJ)": -10.9, "r²SCAN-D4": -3.4, "LC-ωPBE-D3(BJ)": -12.3}}], "B3LYP-D4_harmonic_wavenumbers_cm⁻¹": "30i 6 37 45 61 67 108 120 123 142 156 233 265 287 288 300 323 451 552 722 909 1032 1251 1322 1424 1572 1577 1594 3408 3482 3690 3763 3763 3773 3840 3842", "B3LYP-D4_atoms_Å": "Hg 0.000 0.000 0.000; N 1.847 0.545 -0.902; O 1.646 1.324 -2.057; H 2.425 1.070 -0.231; H 2.353 -0.316 -1.154; O -0.418 -1.442 -2.245; O -1.766 -0.402 0.869; O 1.268 -2.292 0.723; H -1.943 0.306 1.509; H 0.131 -2.238 -2.161; H 1.291 -2.311 1.693; H 2.532 1.512 -2.424; H 2.203 -2.274 0.461; H -0.021 -0.954 -2.984", "forms_compared_with_outer_waters": {"about": "Each is from its own search, and as DFT left it. Their free energies are by ωB97M-V and the learned potential's vibrations, and are unsure by about 10 kJ/mol. ", "forms": [{"form": "[Hg(NH₂OH)(OH)(H₂O)]⁺", "spin": "singlet", "shape": "T-shaped", "donors": {"amine N of NH₂OH": 1, "H₂O": 1, "OH": 1}, "the_ligands'_movable_protons_are_on": {"O on N": 1}, "free_energy_kJ_per_mol": 0}, {"form": "[Hg(NH₂OH)(OH)]⁺", "spin": "singlet", "shape": "linear", "donors": {"amine N of NH₂OH": 1, "OH": 1}, "the_ligands'_movable_protons_are_on": {"O on N": 1}, "free_energy_kJ_per_mol": 23}]}, "its_clusters_with_outer_waters": [{"its_form_in_this_cluster": {"form": "[Hg(NH₂OH)(OH)(H₂O)]⁺", "spin": "singlet", "shape": "T-shaped", "donors": {"amine N of NH₂OH": 1, "H₂O": 1, "OH": 1}, "the_ligands'_movable_protons_are_on": {"O on N": 1}}, "hydrogen_bonds_given_to_the_outer_waters": 6, "hydrogen_bonds_taken_from_them": 2, "ωB97M-V_charge_on_them_e": 0.26, "B3LYP-D4_bonds_to_the_centre_Å": {"amine N of NH₂OH": [2.097], "OH": [2.013], "H₂O": [2.651]}, "ωB97M-V_chemical_potential_less_that_with_no_outer_waters_kJ_per_mol": 4.4}], "the_first_cluster's_B3LYP-D4_atoms_Å": "Hg 0.000 0.000 0.000; N 1.887 0.691 -0.600; O 1.853 1.710 -1.578; H 2.349 1.034 0.261; H 2.465 -0.096 -0.978; O -0.574 -1.417 -2.165; O -1.724 -0.671 0.794; O 1.924 -1.999 2.061; H -1.862 -0.149 1.623; H -0.140 -2.255 -1.895; H 1.002 -2.324 1.970; H 2.812 1.833 -1.836; H 2.400 -2.413 1.302; H 0.016 -0.976 -2.822; O 3.330 -1.138 -4.462; H 3.425 -1.835 -5.128; H 3.922 -0.395 -4.744; O 0.941 0.131 -3.861; H 1.233 0.776 -3.187; H 1.764 -0.342 -4.124; O 3.773 -1.088 -1.724; H 3.599 -1.915 -1.208; H 3.596 -1.291 -2.669; O 2.565 0.626 2.185; H 3.379 0.709 2.702; H 2.332 -0.341 2.189; O 3.048 -3.181 -0.179; H 3.598 -3.986 -0.036; H 2.173 -3.491 -0.514; O 0.432 2.214 2.846; H 0.666 2.727 3.634; H 1.220 1.644 2.663; O 0.463 -3.713 -0.934; H 0.188 -4.585 -1.255; H -0.004 -3.584 -0.069; O 4.793 1.120 -4.899; H 5.731 1.008 -5.121; H 4.783 1.374 -3.948; O -1.931 0.861 3.098; H -1.884 0.305 3.891; H -1.062 1.335 3.066; O 4.471 1.543 -2.166; H 5.121 2.021 -1.628; H 4.513 0.603 -1.877; O 4.684 -5.369 0.258; H 4.471 -5.835 1.082; H 4.609 -6.049 -0.431; O -0.648 -3.035 1.475; H -1.185 -2.214 1.290; H -1.199 -3.613 2.023"}], "run_times": ["a search by a learned potential (OrbMol-v2, with a cheap continuum), with single points and forces by B3LYP-D4 in C-PCM water in PySCF, 2 runs (20 to 21 atoms): 386 to 563 s each on 8 vCPUs (AMD EPYC).", "relaxation of the likeliest forms by B3LYP-D4 in C-PCM water, in PySCF, 2 runs (20 to 21 atoms): 677 to 918 s each on 8 vCPUs (AMD EPYC, Intel Xeon).", "a search by a learned potential (OrbMol-v2, with a cheap continuum), with single points by B3LYP-D4 in C-PCM water in PySCF (3 atoms): 18 s on 8 vCPUs (AMD EPYC).", "relaxation of the likeliest forms by B3LYP-D4 in C-PCM water, in PySCF (3 atoms): 17 s on 4 vCPUs (AMD EPYC).", "vibrations by B3LYP-D4 in C-PCM water, in PySCF, 4 runs (3 to 14 atoms): 5 to 571 s each on 4 vCPUs (AMD EPYC, Intel Xeon).", "def2-TZVPD single points in PySCF, in four functionals in SMD water, and in ωB97M-V also in C-PCM and a vacuum, 9 runs (3 to 21 atoms): 11 to 494 s each on 4 vCPUs (AMD EPYC, Intel Xeon).", "vibrations by B3LYP-D4 in C-PCM water, in PySCF, 3 runs (15 to 21 atoms): 123 to 535 s each on 16 vCPUs (AMD EPYC, Intel Xeon).", "a search of outer waters by a learned potential (OrbMol-v2, with a cheap continuum), 5 runs (44 to 57 atoms): 482 to 1,115 s each on 32 vCPUs (AMD EPYC, Intel Xeon).", "relaxation with outer waters by B3LYP-D4 in C-PCM water, in PySCF, 5 runs (44 to 57 atoms): 499 to 1,275 s each on 16 vCPUs (AMD EPYC).", "def2-TZVPD single points in PySCF, in three functionals in SMD water, 5 runs (44 to 57 atoms): 731 to 1,559 s each on 16 vCPUs (AMD EPYC).", "vibrations with outer waters by B3LYP-D4 in C-PCM water, in PySCF, 4 runs (50 to 57 atoms): 1,310 to 2,446 s each on 32 vCPUs (AMD EPYC, Intel Xeon).", "a search for forms with more bound waters by a learned potential (OrbMol-v2, with a cheap continuum), with single points by B3LYP-D4 in C-PCM water in PySCF (20 atoms): 51 s on 8 vCPUs (Intel Xeon)."]}